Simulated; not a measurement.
{"series": "Capture at the levels of As_O in monoclinic ZrO₂", "what_changes": "the charge", "about": "These values are gathered from the members' own records, and the series may have further members that aren't given here. A pair of members is compared in the methods that have both. The methods disagree on it if two put it in opposite orders, each by more than any stated margin, and it's otherwise too close to tell if one is within that margin. Signs are counted likewise. A percentage is null where the mean size is within the margin. Agreement between methods doesn't show that they're right.", "quantities": [{"quantity": "the level above the valence band, in eV", "methods_and_checks": ["DFT, in supercells of 120 to 224 sites, with the screened hybrid HSE06, r²SCAN with 1/ε∞ of exact exchange (DD-r²SCAN), the middle-range hybrid HISS and plain r²SCAN. Each has its own band edges and its own curves, along the line between the two charges' minima. A small v is a vacancy. HSE06's levels passed their lab check, missing 55 measured ones, mostly in Si, Ge and GaN, by 0.13 eV on average (10% of the gap), while HISS's and r²SCAN's failed it. HSE06's differences within a host missed by 0.14 eV, nearly their own mean size, its only three in oxides were about 0.4 eV too shallow, and no gate oxide or silicon nitride was checked."], "members": [{"member": "(+7/+6)", "note": "Its own record has further notes. In As_O(+7), As has left its site. In As_O(+6), As has left its site.", "HSE06": 2.45, "DD-r²SCAN": 2.75, "HISS": 3.08, "r²SCAN": 1.42}, {"member": "(+4/+3)", "note": "It lies on site 1 of O's 2 kinds (4 Zr at a mean 2.21 Å in the crystal). +4 is never the stable charge. Its own record has further notes. In As_O(+4), As has left its site. In As_O(+3), As has left its site.", "HSE06": 1.66, "DD-r²SCAN": 2.02, "HISS": 2.14, "r²SCAN": 0.96}, {"member": "(+2/+1)", "note": "Its own record has further notes. In As_O(+2), As has left its site. In As_O(+1), As has left its site.", "HSE06": 2.75, "DD-r²SCAN": 3.13, "HISS": 3.28, "r²SCAN": 2.06}, {"member": "(+1/0)", "note": "Its own record has further notes. In As_O(+1), As has left its site. In As_O(0), As has left its site.", "HSE06": 3.74, "DD-r²SCAN": 3.99, "HISS": 4.33, "r²SCAN": 2.82}, {"member": "(0/-1)", "note": "Its own record has further notes. In As_O(0), As has left its site.", "HSE06": 3.38, "DD-r²SCAN": 3.77, "HISS": 3.98, "r²SCAN": 2.64}], "agreement": {"margin": 0.03, "all methods": {"on_each_member's_sign": {"agree": 5, "disagree": 0}, "on_each_pair's_order": {"agree": 10, "disagree": 0}}, "DD-r²SCAN against HSE06": {"on_each_member's_sign": {"agree": 5, "disagree": 0}, "on_each_pair's_order": {"agree": 10, "disagree": 0}, "mean_difference": 0.336, "mean_absolute_difference_as_percent_of_the_mean_size": 12.0, "mean_absolute_difference_in_changes_between_members_as_percent_of_their_mean_size": 7.1}, "HISS against HSE06": {"on_each_member's_sign": {"agree": 5, "disagree": 0}, "on_each_pair's_order": {"agree": 10, "disagree": 0}, "mean_difference": 0.566, "mean_absolute_difference_as_percent_of_the_mean_size": 20.2, "mean_absolute_difference_in_changes_between_members_as_percent_of_their_mean_size": 7.3}, "r²SCAN against HSE06": {"on_each_member's_sign": {"agree": 5, "disagree": 0}, "on_each_pair's_order": {"agree": 10, "disagree": 0}, "mean_difference": -0.816, "mean_absolute_difference_as_percent_of_the_mean_size": 29.2, "mean_absolute_difference_in_changes_between_members_as_percent_of_their_mean_size": 17.7}}}, {"quantity": "the mean of the two charges' relaxation energies, in eV", "methods_and_checks": ["DFT, in supercells of 120 to 224 sites, with the screened hybrid HSE06, r²SCAN with 1/ε∞ of exact exchange (DD-r²SCAN), the middle-range hybrid HISS and plain r²SCAN. Each has its own band edges and its own curves, along the line between the two charges' minima. A small v is a vacancy. These missed their lab check: 20 in HSE06, mostly in GaN, were too large by 0.17 eV on average (53% of their mean), as an offset and not a factor, though changes within a host were good to 28%."], "members": [{"member": "(+7/+6)", "note": "Its own record has further notes. In As_O(+7), As has left its site. In As_O(+6), As has left its site.", "HSE06": 2.13, "DD-r²SCAN": 2.24, "HISS": 2.35, "r²SCAN": 1.95}, {"member": "(+4/+3)", "note": "It lies on site 1 of O's 2 kinds (4 Zr at a mean 2.21 Å in the crystal). +4 is never the stable charge. Its own record has further notes. In As_O(+4), As has left its site. In As_O(+3), As has left its site.", "HSE06": 0.86, "DD-r²SCAN": 0.89, "HISS": 0.94, "r²SCAN": 0.79}, {"member": "(+2/+1)", "note": "Its own record has further notes. In As_O(+2), As has left its site. In As_O(+1), As has left its site.", "HSE06": 0.98, "DD-r²SCAN": 1.01, "HISS": 1.07, "r²SCAN": 0.9}, {"member": "(+1/0)", "note": "Its own record has further notes. In As_O(+1), As has left its site. In As_O(0), As has left its site.", "HSE06": 1.59, "DD-r²SCAN": 1.71, "HISS": 1.78, "r²SCAN": 1.49}, {"member": "(0/-1)", "note": "Its own record has further notes. In As_O(0), As has left its site.", "HSE06": 0.9, "DD-r²SCAN": 0.91, "HISS": 0.96, "r²SCAN": 0.83}], "agreement": {"margin": 0.03, "all methods": {"on_each_member's_sign": {"agree": 5, "disagree": 0}, "on_each_pair's_order": {"agree": 9, "disagree": 0}}, "DD-r²SCAN against HSE06": {"on_each_member's_sign": {"agree": 5, "disagree": 0}, "on_each_pair's_order": {"agree": 9, "disagree": 0}, "mean_difference": 0.06, "mean_absolute_difference_as_percent_of_the_mean_size": 4.6, "mean_absolute_difference_in_changes_between_members_as_percent_of_their_mean_size": 9.3}, "HISS against HSE06": {"on_each_member's_sign": {"agree": 5, "disagree": 0}, "on_each_pair's_order": {"agree": 9, "disagree": 0}, "mean_difference": 0.128, "mean_absolute_difference_as_percent_of_the_mean_size": 9.9, "mean_absolute_difference_in_changes_between_members_as_percent_of_their_mean_size": 13.3}, "r²SCAN against HSE06": {"on_each_member's_sign": {"agree": 5, "disagree": 0}, "on_each_pair's_order": {"agree": 10, "disagree": 0}, "mean_difference": -0.1, "mean_absolute_difference_as_percent_of_the_mean_size": 7.7, "mean_absolute_difference_in_changes_between_members_as_percent_of_their_mean_size": 7.7}}}, {"quantity": "the classical barrier to capturing an electron, in eV, where the level is in the gap and the curves give one under 2.5", "methods_and_checks": ["DFT, in supercells of 120 to 224 sites, with the screened hybrid HSE06, r²SCAN with 1/ε∞ of exact exchange (DD-r²SCAN), the middle-range hybrid HISS and plain r²SCAN. Each has its own band edges and its own curves, along the line between the two charges' minima. A small v is a vacancy. These missed their lab check: half of 16 in HSE06 were 0.12 to 2.3 eV where the measured activation energy is under 0.09, so a high one doesn't show that the real capture is slow."], "members": [{"member": "(+7/+6)", "note": "Its own record has further notes. In As_O(+7), As has left its site. In As_O(+6), As has left its site. HSE06's and HISS's rest on an extended curve.", "HISS": 0.02}, {"member": "(+4/+3)", "note": "It lies on site 1 of O's 2 kinds (4 Zr at a mean 2.21 Å in the crystal). +4 is never the stable charge. Its own record has further notes. In As_O(+4), As has left its site. In As_O(+3), As has left its site."}, {"member": "(+2/+1)", "note": "Its own record has further notes. In As_O(+2), As has left its site. In As_O(+1), As has left its site."}, {"member": "(+1/0)", "note": "Its own record has further notes. In As_O(+1), As has left its site. In As_O(0), As has left its site. HSE06's, DD-r²SCAN's, HISS's and r²SCAN's rest on an extended curve.", "HSE06": 0.0, "DD-r²SCAN": 0.03, "HISS": 0.0, "r²SCAN": 0.01}, {"member": "(0/-1)", "note": "Its own record has further notes. In As_O(0), As has left its site."}]}, {"quantity": "the classical barrier to capturing a hole, in eV, where the level is in the gap and the curves give one under 2.5", "methods_and_checks": ["DFT, in supercells of 120 to 224 sites, with the screened hybrid HSE06, r²SCAN with 1/ε∞ of exact exchange (DD-r²SCAN), the middle-range hybrid HISS and plain r²SCAN. Each has its own band edges and its own curves, along the line between the two charges' minima. A small v is a vacancy. These missed their lab check: half of 16 in HSE06 were 0.12 to 2.3 eV where the measured activation energy is under 0.09, so a high one doesn't show that the real capture is slow."], "members": [{"member": "(+7/+6)", "note": "Its own record has further notes. In As_O(+7), As has left its site. In As_O(+6), As has left its site.", "HSE06": 0.01, "DD-r²SCAN": 0.05, "HISS": 0.07, "r²SCAN": 0.06}, {"member": "(+4/+3)", "note": "It lies on site 1 of O's 2 kinds (4 Zr at a mean 2.21 Å in the crystal). +4 is never the stable charge. Its own record has further notes. In As_O(+4), As has left its site. In As_O(+3), As has left its site.", "r²SCAN": 0.01}, {"member": "(+2/+1)", "note": "Its own record has further notes. In As_O(+2), As has left its site. In As_O(+1), As has left its site. HSE06's is not found, as the level stops moving."}, {"member": "(+1/0)", "note": "Its own record has further notes. In As_O(+1), As has left its site. In As_O(0), As has left its site."}, {"member": "(0/-1)", "note": "Its own record has further notes. In As_O(0), As has left its site. HSE06's and r²SCAN's rest on an extended curve."}]}]}